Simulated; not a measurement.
{"material": "amorphous B₆₆Si₂₈O₆ at 2.515 g/cm³", "family": "covalent amorphous films", "design": {"base": "B", "second": "Si", "second_percent": 28, "third": "O", "third_percent": 6, "fourth": null, "fourth_percent": 0, "packing": 104}, "nominal_atomic_percent": {"B": 66.0, "O": 6.0, "Si": 28.0}, "method": "Learned potentials (NEPs) cooled 6 melts of about 100 atoms (starting temperature 2200 to 2700 K) at 4.8 to 5.9 K/ps, at the design's density. Of several coolings of each, the amorphous one of lowest energy was annealed by the learned potential PET-MAD. The amorphous ones were 6 from NEP89. r²SCAN+rVV10 then relaxed each glass's atoms at 0 K. Springs hindered gas molecules from forming while it was hot, and where there is Si they also hinder any O from bonding to C or H. The density is an input. So fast a quench leaves far more dangling bonds than a real film has, and the composition may really crystallise or unmix. VASP then calculated the cells in r²SCAN+rVV10 at one k-point, without spin. A cell counts as relaxed if no force is over 0.15 eV/Å. A learned potential proposes how the ions follow a strain or a field, and directions in which it slides are pinned. That can leave one cell's modulus a fifth too high. The moduli are Voigt's averages, an upper bound. Neighbours are counted within 0.4 Å of the sum of their covalent radii but not across four-membered rings, and their means are over the atoms other than hydrogen. The mean bond length averages each kind of bond's median, and leaves out bonds to hydrogen. The formation energy is from the elements' crystals and molecules, whose runs had their own cutoff and k-meshes, with no correction. The electrons' responses are plain r²SCAN's. The spectrum is of independent electrons on a finer mesh, with the empty bands raised by HSE06's shift. The index is at 633 nm, from ε∞ in a finite field, with that spectrum's dispersion. A defect's absorption can pull a cell's index below √ε∞.", "check_against_measurements": {"summary": "Against measurements on deposited films, at their measured densities, this method's mean error, and its root-mean-square error in a change, were: Young's modulus 15% high and 31% (9 cases, and 4 with no value); index 31% high and 76% (10 cases, and 7 with no value); dielectric constant κ 4% low and 23% (13 cases, and 1 with no value). Over amorphous materials of all sorts, they were 1% high and 2% for 50 bond lengths, and 1% high and 13% for 53 coordination numbers. The index did no better than predicting no change. No formation energy or thermal conductivity was compared.", "properties": {"Young's modulus": {"bar": "missed, with an error in a change of 31%, against a bar of 22% and 143% for predicting no change", "least_change_taken_as_resolved": "37%"}, "dielectric constant κ": {"bar": "missed, with an error in a change of 23%, against a bar of 15% and 40% for predicting no change", "least_change_taken_as_resolved": "27%"}, "mean bond length": {"bar": "missed, with an error in a change of 2.7% among films, against a bar of 2% and 22% for predicting no change", "least_change_taken_as_resolved": "4%"}, "mean coordination number": {"bar": "missed, with an error in a change of 13% (15% among films), against a bar of 10% and 69% for predicting no change", "least_change_taken_as_resolved": "17%"}}, "failed": {"refractive index": "an error in a change of 76%, against a bar of 3.5% and 18% for predicting no change"}}, "density_g_per_cm3": {"mean": 2.515, "standard_error": 0.0, "cells": 6}, "youngs_modulus_gpa": {"mean": 214.421, "standard_error": 5.543, "cells": 5}, "mean_coordination": {"mean": 5.037, "standard_error": 0.017, "cells": 6}, "mean_bond_length_angstrom": {"mean": 1.894, "standard_error": 0.003, "cells": 6}, "formation_energy_ev_per_atom": {"mean": 0.062, "standard_error": 0.007, "cells": 6}, "pressure_gpa": {"mean": 0.581, "standard_error": 0.271, "cells": 6}, "reuss_lower_bound_on_youngs_modulus_gpa": 203.796, "neighbours": {"B": {"B": {"number": 4.313, "median_distance_angstrom": 1.777}, "O": {"number": 0.157, "median_distance_angstrom": 1.475}, "Si": {"number": 1.071, "median_distance_angstrom": 2.046}}, "O": {"B": {"number": 1.722, "median_distance_angstrom": 1.475}, "Si": {"number": 0.917, "median_distance_angstrom": 1.739}}, "Si": {"B": {"number": 2.524, "median_distance_angstrom": 2.046}, "O": {"number": 0.196, "median_distance_angstrom": 1.739}, "Si": {"number": 1.643, "median_distance_angstrom": 2.382}}}, "notes_on_the_results": {"remarks": ["Cell 1 gave no elastic constants. The learned potential, which proposes the ions' moves, kept sliding into other minima.", "Cell 1 gave no response to a field. Its ε∞ was very uneven or far too large, as a level in the gap can make it, and is left out.", "Cell 2 gave no response to a field. The electrons didn't reach self-consistency.", "Cell 3 gave no response to a field. The electrons didn't reach self-consistency.", "Cell 4 gave no response to a field. Its ε∞ was very uneven or far too large, as a level in the gap can make it, and is left out.", "HSE06's highest filled and lowest empty levels at Γ, which may be a defect's, lie 0.42, 0.26, 0.44, 0.44 eV apart in the cells. It puts the six levels on each side of the gap 0.42 eV further apart, on average, than r²SCAN does."]}, "run_times": ["melt and quenches on learned NEPs in LAMMPS, and an anneal on PET-MAD-S 1.6, 6 runs (100 atoms): 10,246 to 10,727 s each on 4 vCPUs (AMD EPYC).", "r²SCAN+rVV10 relaxation in VASP, 6 runs (100 atoms): 553 to 1,417 s each on 16 vCPUs (AMD EPYC, Intel Xeon).", "r²SCAN response to a field in VASP, 2 runs (100 atoms): 1,108 to 1,436 s each on 16 vCPUs (AMD EPYC).", "r²SCAN+rVV10 force constants in VASP, with no result: 308 s on 16 vCPUs (Intel Xeon).", "r²SCAN+rVV10 elastic constants in VASP, with no result: 436 s on 16 vCPUs (AMD EPYC).", "HSE06 levels in VASP, 4 runs (100 atoms): 68 to 103 s each on 16 vCPUs (AMD EPYC, Intel Xeon).", "r²SCAN optical spectrum in VASP, 4 runs (100 atoms): 240 to 465 s each on 16 vCPUs (AMD EPYC, Intel Xeon).", "r²SCAN response to a field in VASP, with no result, 2 runs: 2,424 to 3,816 s each on 16 vCPUs (AMD EPYC, Intel Xeon).", "r²SCAN+rVV10 elastic constants in VASP, 5 runs (100 atoms): 941 to 1,519 s each on 16 vCPUs (AMD EPYC).", "r²SCAN+rVV10 force constants in VASP (100 atoms): 391 s on 16 vCPUs (Intel Xeon)."]}